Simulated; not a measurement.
{"film": "amorphous In–Ga–Zn oxide (In:Ga:Zn = 3:1:2)", "defect": "one added H", "method": "Plane-wave PAW DFT in VASP 6.6.1, with the potentials In_d, Ga_d_GW, Zn, O and H, at 450 eV, in a periodic amorphous cell of about 72 metal atoms, made self-consistent at the one k-point (¼, ¼, ¼). Each run begins with a rough one in PBEsol, which in a charged cell gives a BRMIX warning, as it starts from neutral atoms. Every run is a single point at a structure that r²SCAN relaxed in our DFT code, in a cell that a learned potential had quenched. A defect's structure is a minimum from a search about one site. It needn't be the lowest there, nor its charge the stable one. The cell has one defect for about 100 O, and a uniform background cancels any charge. Its O are matched to the perfect film's by the least movement, which also names any vacant site, and a distance from the defect is from the nearest of that site and its H. r²SCAN and LAK are meta-GGAs, and HSE06 is a screened hybrid. A shift is a core electron's binding energy, as XPS sees it, less its element's mean in the perfect cell. An initial-state shift has no hole, and is that of the depth of r²SCAN's 1s level, for the metals too. A shift with the hole comes from the cost in total energy of taking an electron from one atom's O 1s, In 3d, Ga 2p or Zn 2p shell and out of the cell, while the valence electrons relax, without spin, and the atoms and the other core electrons are held. That cost less the 1s level's depth is set against its mean over eight O, or two atoms of that metal, drawn at random from the perfect cell, and the difference is added to the initial-state shift. A defect's cell is aligned with the perfect one on the levels of the half of the atoms that lie furthest from the defect. The atoms described are any hydroxyl's O, the nearest metal to any H on metal and, where electrons are trapped, the nearby metal or pair of metals whose spheres gain most s electrons in r²SCAN. Beside an H, those must also match the metals that hold the electrons in our DFT code. If that leaves no O or no metal, the most changed one is added, which is that within 4 Å whose 1s level the defect moves most, up or down. In, Ga and Zn count as bonded to O within 2.65, 2.35 and 2.5 Å, and to H within 2.45, 2.2 and 2.25, and H to O within 1.3.", "film's_making": "The film is modelled by 7 cubic, periodic and stoichiometric cells of 168 atoms, with no surface and no hydrogen of their own. A learned potential cooled each from a melt, at 10 K/ps from 1,900 to 700 K, at no pressure. 1 more of this film's cells was dropped for beginning to crystallise. r²SCAN relaxed the cells to zero pressure, though a cube keeps a shear stress of about 1 GPa, and aged them: it put a vacancy (neutral, and +2) or a proton at each O, or a hydride beside each metal atom, relaxed, undid that and relaxed again, and kept any form that was over 0.04 eV lower with no O–O or metal–metal bond. A wider search can still find lower ones. A sputtered or ALD film isn't made so, and its structure may differ.", "known_errors": "An initial-state shift can have the wrong sign beside a defect: in our first 450 or so defects, r²SCAN's hole added 0.4 to 1.0 eV at a hydroxyl, and took 0.3 to 1.0 eV from a metal with trapped electrons, 0.2 ± 0.1 from a hydride's metal and 0.1 ± 0.2 from an O beside a vacancy. Beside a charged defect that was alone, with no free carriers, the shifts would be roughly 0.2 eV higher for each positive charge and lower for each negative one, which can be 100% of them, and that isn't added. The few drawn atoms leave the zero of the shifts with a hole unsure by about 0.04 eV, or 8% of a shift of 0.5 eV. In five defects' cells, a cutoff of 600 eV or four k-points moved r²SCAN's shifts by at most 0.01 eV, or 2% of their mean size. Between gases, such shifts were within about 5% of those of PySCF with all electrons, though each metal had only two or three gases. No larger cell was tried, and no second code has repeated a film.", "lab_check": "Against hydroxyls' measured O 1s shifts in eight crystalline hydroxides and oxyhydroxides, r²SCAN's were 14% (0.16 eV) off on average, mostly too small, which passes our bar of 25%. LAK's and HSE06's were 12% off. In amorphous InGaZnO₄, ZnGa₂O₄ and ZnAl₂O₄, seven separations of O 1s from a metal's line, less the same in that metal's own oxide, were 92% (0.23 eV) off in r²SCAN, which misses that bar, though the sources themselves scatter by 0.1 to 0.3 eV. The shifts of metal–metal bonds in GaSe and InSe had the right sign and were 33% too small, but are too few for a test. No shift at a vacancy or a hydride was checked.", "series": "XPS shifts: added H atoms in amorphous In–Ga–Zn oxide (In:Ga:Zn = 3:1:2)", "cell": {"name": "cell 3, site 78", "atoms_with_no_defect": "In36 Ga12 Zn24 O96", "side_Å": 13.04, "film's_density_g/cm³": 6.19}, "charge": "−1", "hydrogen_is": "H on metal", "atoms_within_4_Å_of_the_defect_or_described_below,_by_their_numbers_in_this_cell,_xyz_in_Å": "H 168: 0.00 0.00 0.00; Zn 53: -1.52 0.77 0.15; Ga 41: 0.77 0.84 -1.34; O 110: 0.11 -0.57 -2.48; O 90: 2.02 0.04 1.65; O 122: -1.50 -0.09 2.15; In 13: 0.39 -0.95 2.42; O 78: -0.93 1.95 -1.51; O 104: 1.28 2.34 -0.16; O 89: 0.41 -2.57 0.81; O 105: 2.47 -0.32 -1.32; O 88: -2.90 -0.14 -0.93; O 99: -1.35 2.57 1.05; Ga 47: 2.27 1.81 1.34; Zn 54: 1.35 -1.88 -2.23; In 7: -1.92 -0.99 -2.58; In 9: 3.09 -1.31 0.54; Ga 46: -0.35 3.49 -0.36; In 6: -1.27 -3.43 -0.01; O 154: -1.36 -2.93 -1.95; O 131: 1.51 1.63 -3.06; Zn 67: -1.61 1.81 2.92", "about_this_form": ["This form came from a search for H on metal, which usually isn't the lowest at this charge: in r²SCAN a hydroxyl beside a metal–metal bond is often lower."], "atoms": [{"line": "O 1s of atom 110", "is": "the most changed O within 4 Å", "neighbours_(and_how_many_O_each_metal_has)": "Zn at 1.83 Å (3 O), Ga at 1.93 Å (5 O), In at 2.07 Å (5 O)", "from_the_defect_Å": 2.55, "in_the_perfect_film": "Ga at 1.86 Å (5 O), Zn at 1.90 Å (3 O), In at 2.16 Å (5 O)", "moved_from_there_Å": 1.2, "initial-state_shift_in_r²SCAN_eV": -0.73, "of_which_the_change_from_the_perfect_film_eV": -0.57, "shift_with_the_hole_eV": {"r²SCAN": -0.65, "LAK": -0.68, "HSE06": -0.7}}, {"line": "Zn 2p of atom 53", "is": "the nearest metal to an H on metal", "neighbours": "O at 1.97, 2.02, 2.12 and 2.17 Å; H at 1.71 Å; nearest metal Ga at 2.74 Å", "from_the_defect_Å": 1.71, "in_the_perfect_film": "O at 1.95, 2.01, 2.06 and 2.12 Å; nearest metal Ga at 2.95 Å", "moved_from_there_Å": 0.19, "initial-state_shift_in_r²SCAN_eV": -0.16, "of_which_the_change_from_the_perfect_film_eV": -0.29, "shift_with_the_hole_eV": {"r²SCAN": -0.36, "LAK": -0.37, "HSE06": -0.42}}], "other_atoms_within_4_Å": {"columns": "the atom (and its neighbours), its distance from the defect in Å, its initial-state shift in r²SCAN, and the change in that from the perfect film, in eV", "rows": ["Ga 41 (5 O and 1 H, was 5 O) 1.76 -0.30 -0.25", "O 90 (In2Ga) 2.60 -0.14 -0.26", "O 122 (InGaZn2) 2.62 0.24 -0.25", "In 13 (6 O) 2.62 0.13 -0.07", "O 78 (InGa2Zn) 2.63 -0.75 -0.20", "O 104 (Ga3) 2.67 -0.43 -0.30", "O 89 (In2Ga) 2.73 0.43 -0.20", "O 105 (InGaZn2) 2.82 -0.10 -0.04", "O 88 (In2Zn, was In2Zn2) 3.04 -0.19 -0.16", "O 99 (GaZn3) 3.08 -0.50 -0.06", "Ga 47 (4 O) 3.20 -0.57 -0.18", "Zn 54 (3 O) 3.22 0.61 -0.11", "In 7 (5 O) 3.37 -0.34 -0.25", "In 9 (5 O) 3.40 -0.15 -0.14", "Ga 46 (6 O) 3.53 -0.30 -0.07", "In 6 (4 O) 3.66 -0.08 -0.17", "O 154 (In2Zn) 3.77 -0.28 -0.31", "O 131 (GaZn3) 3.78 0.05 -0.48", "Zn 67 (4 O, was 5 O) 3.80 -0.30 -0.05"]}, "initial-state_shifts_in_r²SCAN_of_the_cell's_96_O": {"mean_change_from_the_perfect_film_of_the_11_within_4_Å_eV": -0.26, "greatest_eV": {"here": 0.95, "at_the_same_sites_in_the_perfect_film": 0.95}, "number_over_+0.8_eV": {"here": 2, "at_the_same_sites_in_the_perfect_film": 2}}, "rough_addition_to_the_shifts_beside_the_defect_if_it_were_alone,_with_no_background_or_free_carriers,_as_a_point_charge_in_the_film's_calculated_static_permittivity_eV": -0.18, "mean_seconds_for_one_hole_on_16_vCPUs,_with_the_last_two_starting_from_r²SCAN's_orbitals": {"the start in PBEsol": 232, "r²SCAN": 399, "LAK": 593, "HSE06": 2498}, "run_times": ["r²SCAN ground state, with core levels and field gradients, in VASP, 2 runs (168 to 169 atoms): 530 to 968 s each on 16 vCPUs (Intel Xeon).", "single points with a core hole in r²SCAN, then LAK, then HSE06, in VASP, 2 runs (169 atoms): 3,463 to 3,986 s each on 16 vCPUs (AMD EPYC).", "LAK ground state, with core levels and field gradients, in VASP (169 atoms): 758 s on 16 vCPUs (AMD EPYC).", "HSE06 ground state, with core levels and field gradients, in VASP (169 atoms): 3,010 s on 16 vCPUs (Intel Xeon)."]}